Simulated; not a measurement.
{"formula": "AgAl3(BO3)4", "space_group": "R32", "property": "electric field gradients and quadrupole couplings", "method": {"name": "r²SCAN", "program": "dft", "known_error": "In our tests on 74 crystals, none a known magnet or with a U, 83 quadrupole couplings lay typically 10% from the measured ones, but small ones can be far off, and in four salts with nearly degenerate d orbitals Fe's Mössbauer splittings were mostly 1.6 to 3 times too large."}, "notes": ["The gradients are for atoms at rest. Vzz is the tensor's principal value of largest size. A coupling is the size of eQVzz/h, for the isotope's tabulated quadrupole moment Q (Stone, IAEA, INDC(NDS)-0833, 2021). A site's number counts its element's sites in the structure's order.", "The gradients are those of the magnetic state, whose order, uneven filling of the orbitals or slight distortion can give a site a gradient or an asymmetry that the structure's symmetry forbids. Where it makes a site's atoms differ, the largest is given. An NQR line leaves out the hyperfine field of that order, which would split it.", "The remaining notes are on the crystal's structure and ground state.", "Without a U, r²SCAN can turn an insulating oxide or halide with moments into a metal.", "r²SCAN can give a metal moments that are too large, or that the real one lacks, and can choose the wrong order."], "caution": "Some of these results are doubtful; see the notes after them.", "structure": {"cell": {"a": 9.288, "c": 7.173}, "sites": [["Ag", "3a", 0, 0, 0], ["Al", "9d", 0.5588, 0, 0], ["B", "3b", 0, 0, 0.5], ["B", "9e", 0.445, 0, 0.5], ["O", "9e", 0.5918, 0, 0.5], ["O", "9e", 0.8517, 0, 0.5], ["O", "18f", 0.0352, 0.2222, 0.1865]], "relaxed_in": "r²SCAN", "starting_structure": "a calculated one from the Alexandria database"}, "values": {"sites": {"Ag": {"Vzz_1e21_V_per_m2": 7.33, "asymmetry": 0.0}, "Al": {"Vzz_1e21_V_per_m2": 0.5, "asymmetry": 0.37, "Vzz_axis": "at 75° to its shortest bond (to O)", "isotope": "27Al", "quadrupole_coupling_size_MHz": 1.79, "highest_NQR_line_MHz": 0.523}, "B1": {"Vzz_1e21_V_per_m2": 2.98, "asymmetry": 0.0, "isotope": "11B", "quadrupole_coupling_size_MHz": 2.93, "highest_NQR_line_MHz": 1.46}, "B2": {"Vzz_1e21_V_per_m2": 2.79, "asymmetry": 0.05, "isotope": "11B", "quadrupole_coupling_size_MHz": 2.74, "highest_NQR_line_MHz": 1.37}, "O1": {"Vzz_1e21_V_per_m2": -6.82, "asymmetry": 0.83, "isotope": "17O", "quadrupole_coupling_size_MHz": 4.22, "highest_NQR_line_MHz": 1.15}, "O2": {"Vzz_1e21_V_per_m2": -7.46, "asymmetry": 0.73, "isotope": "17O", "quadrupole_coupling_size_MHz": 4.62, "highest_NQR_line_MHz": 1.28}, "O3": {"Vzz_1e21_V_per_m2": -7.37, "asymmetry": 0.29, "isotope": "17O", "quadrupole_coupling_size_MHz": 4.56, "highest_NQR_line_MHz": 1.35}}}, "ground_state": {"method": "r²SCAN", "program": "dft", "energy_above_hull_meV_per_atom": 59, "magnetic_order": "ferromagnetic"}, "notes_on_the_results": {"notes": ["By Löwdin's projections, Al's p orbital along the axis of Vzz holds 0.39 electrons, and the two across it 0.41 each on average. These counts move charge from anions to cations, so they compare only between sites with like neighbours, and to about 0.03 electron. In our tests an imbalance of under 0.2 electron followed the gradient poorly.", "At Ag, B1, B2, O1, O2 and O3, a coarser mesh of k-points may change the gradient by up to a quarter, or by 0.04 × 10²¹ V/m² where it is small.", "Where the asymmetry is near 1, Vzz's sign and axis say little."]}, "run_times": {"this_property": ["r²SCAN single point with electric field gradients, 2 runs (20 atoms, spin-polarised): 78 s (504 k-points) and 2.6 min (1,080 k-points) on 16 vCPUs (AMD EPYC).", "r²SCAN single point (20 atoms, 504 k-points, spin-polarised): 99 s on 16 vCPUs (AMD EPYC).", "Together these used 89 vCPU-minutes."]}}